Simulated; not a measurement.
{"formula": "CaPbSn2Cl8", "space_group": "P-1", "property": "Mössbauer parameters", "of": {"nucleus": "119Sn"}, "method": {"name": "r²SCAN+rVV10", "program": "dft", "known_error": "In our tests its isomer shifts missed 27 measured ones by 0.12 mm/s on average, and its splittings were typically a quarter off, and too large for tin(II)."}, "notes": ["The parameters are for atoms at rest. Velocities are for the γ ray of 23.87 keV. The splitting has the sign of eQVzz, for the excited level's tabulated quadrupole moment Q of −132 mb (Stone, IAEA, INDC(NDS)-0833, 2021).", "The isomer shift is against CaSnO₃ or SnO₂, from the density at the nucleus by a straight line that is fitted to the measured shifts of 27 sites. How well it ranks similar crystals hasn't been tested.", "Spin–orbit coupling is left out, which can move the gradients at and beside Pb and Sn. In our tests it moved some heavy elements' by next to nothing, and Bi's in Bi₂Se₃ by over half.", "The remaining notes are on the crystal's structure and ground state.", "Without spin–orbit coupling, the gap in r²SCAN+rVV10 of a halide of Tl or Pb is typically about 10% too narrow.", "With spin–orbit coupling a gap in r²SCAN+rVV10 is usually too narrow, so it needn't be nearer the real one than the gap without."], "structure": {"cell": {"a": 5.962, "b": 6.676, "c": 8.828, "alpha": 89.32, "beta": 90.2, "gamma": 89.88}, "sites": [["Ca", "1a", 0, 0, 0], ["Pb", "1b", 0, 0, 0.5], ["Sn", "2i", 0.5282, 0.4966, 0.7549], ["Cl", "2i", 0.2076, 0.8092, 0.7636], ["Cl", "2i", 0.2721, 0.8878, 0.2402], ["Cl", "2i", 0.2559, 0.3353, 0.9548], ["Cl", "2i", 0.2605, 0.3534, 0.5464]], "relaxed_in": "r²SCAN+rVV10", "starting_structure": "a calculated one from the Alexandria database"}, "values": {"sites": {"Sn": {"isomer_shift_mm_per_s": 4.09, "quadrupole_splitting_mm_per_s": 0.63, "Vzz_1e21_V_per_m2": -7.44, "asymmetry": 0.39, "Vzz_axis": "at 42° to its shortest bond (to Cl)"}}}, "ground_state": {"method": "r²SCAN+rVV10", "program": "dft", "energy_above_hull_meV_per_atom": 51, "magnetic_order": "none"}, "notes_on_the_results": {"notes": ["By Löwdin's projections, Sn's valence shell holds 1.92 s and 1.34 p electrons, of which the p orbital along the axis of Vzz holds 0.49 electrons, and the two across it 0.43 each on average. These counts move charge from anions to cations, so they compare only between sites with like neighbours, and to about 0.03 electron. In our tests an imbalance of under 0.2 electron followed the gradient poorly. In a few test crystals an s electron was worth about +3.6 mm/s of shift, and a p electron −0.4."]}, "run_times": {"this_property": ["r²SCAN+rVV10 single point with electric field gradients (12 atoms, 120 k-points): 7 s on 16 vCPUs (AMD EPYC).", "r²SCAN+rVV10 single point (12 atoms, 120 k-points): 28 s on 16 vCPUs (Intel Xeon).", "Together these used 9.3 vCPU-minutes."]}}